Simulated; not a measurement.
{"material": "amorphous Hf₀.₆Si₀.₄O₁.₄₅N₀.₃₆ on InAlAs₂", "family": "amorphous insulators on silicon, germanium and other cubic channels", "design": {"channel": "InAlAs2", "host": "Hf", "guest": "Si", "share": 0.4, "nitrogen": 0.2}, "what": "one periodic stack of amorphous Hf₀.₆Si₀.₄O₁.₄₅N₀.₃₆ and InAlAs₂(001), with two interfaces", "formula": "Al24Hf32In24As40N22O85Si21", "method": "A stack is periodic, with two abrupt interfaces on InAlAs₂(001), and has no native oxide, interlayer, hydrogen or fixed charge. Both of the channel's faces end in Al and In. The insulator has just enough extra anions to take the electrons of the faces' cut bonds. The channel is an unstrained, ordered cell of eight atoms, and not a random alloy. The insulator was melted and quenched between the faces by the learned potential PET-MAD, with every mass set to 25 u, under restraints that keep the channel whole, its back bonds free of anions, the anions apart and the film unpolarised. Then r²SCAN relaxed it for up to about eight steps at one k-point, with the channel's inner planes held, and lined up the two sides by the potentials at their atoms. The insulator's edges are medians over 6 cells of the glass alone, which PET-MAD quenched and r²SCAN relaxed. They are from PBE0 with 1/ε∞ of exact exchange, in one snapshot of PET-MAD's zero-point and 300 K vibrations. The channel's edges are HSE06's at r²SCAN's lattice, with the valence edge raised as spin–orbit coupling raises r²SCAN's. The code is our DFT code, but for the channel's lattice and spin–orbit shift and the glass's ε∞, which are VASP's.", "check_against_measurements": {"summary": "This method failed its check, against internal photoemission from one group on 12 channels and photoemission from seven groups on silicon. Between channels, a change in the insulator's conduction edge over the channel's valence edge was 0.68 eV off (root mean square), where 0.5 was allowed and predicting no change gives 0.70. A change of insulator was 0.69 eV off for electrons, against 0.64, and 0.87 for holes, against 0.92. Without silica, both were about twice as far off as predicting no change. Against internal photoemission, the conduction edges of insulators other than silica lay 0.5 eV too low on silicon, on average, and 0.5 eV too high on germanium. Barriers for holes were 0.7 eV too high on average, and Al₂O₃'s and HfO₂'s on silicon 0.9 to 2.3 eV too high. Nine of the alloy channels weren't compared, SiGe among them. The channel's gap, which the barrier for electrons subtracts, is unchecked, as are the density, the permittivity and the bonds.", "properties": {}}, "caveats": ["The potential feels no long-range field, and it sets where the ions near the interface end up, and so the interface's dipole. Melting eight pairs again in r²SCAN moved their mean barriers by up to 0.7 eV, and the standard errors leave that out.", "A stack has a gap if r²SCAN gives it over 0.3 eV at its one k-point. The others are averaged in, and the mean is unsound if they are the majority.", "By our own rule, a cell is partly crystallised if its cations' strongest Bragg peak is over half a perfect crystal's. Glassy ones have 0.15 to 0.4 of it, and some lie between.", "The hybrid's gaps of these glasses can miss those of real films by about 2 eV either way. Silica's is 9.9 eV against a measured 8.9 (Afanas'ev and Stesmans, 2000)."], "this_stack": {"electron_barrier_ev": 2.211, "hole_barrier_ev": 2.158, "r2scan_gap_at_one_k_point_ev": 1.932}, "mean_of_all_stacks": {"electron_barrier_ev": 1.953, "hole_barrier_ev": 2.42, "percent_with_a_gap": 100.0}, "partly_crystallised": false, "strongest_bragg_peak_of_the_cations": 0.186, "mean_atom_of_the_channel_faces": {"bonds_to_insulator_anions": 2.0, "bonds_to_insulator_cations": 0.188, "bonds_along_the_face": 0.0, "share_with_under_four_bonds": 0.062}, "largest_force_left_ev_angstrom": 0.026, "quench_ps": 13.8, "structure_from_learned_potential": {"lattice_angstrom": [[11.771, 0.0, 0.0], [0.0, 11.771, 0.0], [0.0, 0.0, 32.592]], "sites_fractional": [["Al", 0.0045, 0.9942, 0.4514], ["In", 0.2413, 0.2524, 0.4445], ["Al", 0.9778, 0.4919, 0.4607], ["In", 0.2572, 0.7693, 0.4496], ["Al", 0.4734, 0.9848, 0.4471], ["In", 0.7653, 0.2701, 0.4483], ["Al", 0.474, 0.4842, 0.4523], ["In", 0.7112, 0.7346, 0.4455], ["As", 0.096, 0.3807, 0.4075], ["As", 0.3767, 0.1232, 0.4031], ["As", 0.1084, 0.87, 0.4043], ["As", 0.3752, 0.6222, 0.4072], ["As", 0.6081, 0.3755, 0.4062], ["As", 0.883, 0.1203, 0.4079], ["As", 0.5972, 0.8716, 0.4015], ["As", 0.8819, 0.6258, 0.4122], ["Al", 0.9957, 0.2474, 0.3616], ["In", 0.2447, 0.9956, 0.3596], ["Al", 0.995, 0.7436, 0.3615], ["In", 0.2416, 0.4946, 0.362], ["Al", 0.4993, 0.2483, 0.361], ["In", 0.7462, 0.9978, 0.3618], ["Al", 0.4903, 0.7406, 0.3595], ["In", 0.7487, 0.4993, 0.3623], ["As", 0.1142, 0.125, 0.316], ["As", 0.3858, 0.375, 0.316], ["As", 0.1142, 0.625, 0.316], ["As", 0.3858, 0.875, 0.316], ["As", 0.6142, 0.125, 0.316], ["As", 0.8858, 0.375, 0.316], ["As", 0.6142, 0.625, 0.316], ["As", 0.8858, 0.875, 0.316], ["Al", 0.0, 0.0, 0.2709], ["In", 0.25, 0.25, 0.2709], ["Al", 0.0, 0.5, 0.2709], ["In", 0.25, 0.75, 0.2709], ["Al", 0.5, 0.0, 0.2709], ["In", 0.75, 0.25, 0.2709], ["Al", 0.5, 0.5, 0.2709], ["In", 0.75, 0.75, 0.2709], ["As", 0.1142, 0.375, 0.2257], ["As", 0.3858, 0.125, 0.2257], ["As", 0.1142, 0.875, 0.2257], ["As", 0.3858, 0.625, 0.2257], ["As", 0.6142, 0.375, 0.2257], ["As", 0.8858, 0.125, 0.2257], ["As", 0.6142, 0.875, 0.2257], ["As", 0.8858, 0.625, 0.2257], ["Al", 0.0, 0.25, 0.1806], ["In", 0.25, 0.0, 0.1806], ["Al", 0.0, 0.75, 0.1806], ["In", 0.25, 0.5, 0.1806], ["Al", 0.5, 0.25, 0.1806], ["In", 0.75, 0.0, 0.1806], ["Al", 0.5, 0.75, 0.1806], ["In", 0.75, 0.5, 0.1806], ["As", 0.1142, 0.125, 0.1354], ["As", 0.3858, 0.375, 0.1354], ["As", 0.1142, 0.625, 0.1354], ["As", 0.3858, 0.875, 0.1354], ["As", 0.6142, 0.125, 0.1354], ["As", 0.8858, 0.375, 0.1354], ["As", 0.6142, 0.625, 0.1354], ["As", 0.8858, 0.875, 0.1354], ["Al", 0.9978, 0.0026, 0.0906], ["In", 0.2457, 0.2545, 0.0906], ["Al", 0.9999, 0.4983, 0.091], ["In", 0.2552, 0.751, 0.088], ["Al", 0.5004, 0.002, 0.0894], ["In", 0.7507, 0.2469, 0.0888], ["Al", 0.5008, 0.5085, 0.0884], ["In", 0.7453, 0.7496, 0.0875], ["As", 0.1105, 0.3754, 0.0445], ["As", 0.3872, 0.1347, 0.0468], ["As", 0.1147, 0.884, 0.0467], ["As", 0.4005, 0.6422, 0.0386], ["As", 0.6186, 0.3832, 0.0466], ["As", 0.8953, 0.1264, 0.041], ["As", 0.6096, 0.8799, 0.0388], ["As", 0.8817, 0.6135, 0.0461], ["Al", 0.0046, 0.2583, 0.9917], ["In", 0.2528, 0.0115, 0.0025], ["Al", 0.0121, 0.7353, 0.0079], ["In", 0.2411, 0.5194, 0.0068], ["Al", 0.4746, 0.2893, 0.0049], ["In", 0.7618, 0.9968, 0.9972], ["Al", 0.472, 0.8035, 0.9843], ["In", 0.7879, 0.4539, 0.9991], ["O", 0.858, 0.4771, 0.889], ["O", 0.6841, 0.1339, 0.5713], ["O", 0.0945, 0.8028, 0.5955], ["Si", 0.5702, 0.5991, 0.5153], ["O", 0.6634, 0.2622, 0.5012], ["O", 0.2152, 0.7249, 0.909], ["O", 0.5626, 0.7346, 0.7699], ["Hf", 0.0063, 0.3519, 0.5317], ["O", 0.2165, 0.4467, 0.6467], ["Si", 0.7264, 0.4493, 0.9033], ["O", 0.8425, 0.5082, 0.6184], ["O", 0.302, 0.4386, 0.5714], ["O", 0.1031, 0.1788, 0.9627], ["Si", 0.988, 0.0358, 0.8775], ["Si", 0.3906, 0.5386, 0.8544], ["Hf", 0.6463, 0.889, 0.9001], ["O", 0.6251, 0.2047, 0.8018], ["O", 0.3496, 0.8849, 0.974], ["Hf", 0.9095, 0.0748, 0.6766], ["O", 0.686, 0.7719, 0.5834], ["O", 0.0415, 0.3344, 0.7528], ["Hf", 0.6215, 0.1723, 0.9125], ["O", 0.142, 0.8815, 0.7844], ["Hf", 0.6231, 0.9394, 0.6868], ["Si", 0.5242, 0.6958, 0.7233], ["O", 0.9587, 0.5288, 0.7536], ["O", 0.3817, 0.4761, 0.8992], ["Si", 0.1792, 0.1571, 0.9216], ["Si", 0.5838, 0.4354, 0.7289], ["O", 0.9987, 0.1676, 0.5348], ["N", 0.046, 0.5224, 0.5112], ["O", 0.9149, 0.824, 0.9788], ["N", 0.854, 0.3366, 0.7993], ["O", 0.4548, 0.4593, 0.8219], ["Hf", 0.0548, 0.4582, 0.6372], ["O", 0.6503, 0.3876, 0.6125], ["O", 0.1087, 0.0861, 0.471], ["Si", 0.987, 0.2747, 0.7133], ["Si", 0.5252, 0.3189, 0.6109], ["Hf", 0.6866, 0.3723, 0.548], ["O", 0.2852, 0.0735, 0.9376], ["O", 0.8929, 0.1296, 0.8667], ["Hf", 0.3564, 0.7528, 0.6477], ["Si", 0.3274, 0.4715, 0.6191], ["O", 0.4833, 0.3454, 0.723], ["O", 0.0134, 0.953, 0.8378], ["O", 0.8598, 0.2114, 0.7215], ["O", 0.4271, 0.3851, 0.6354], ["Si", 0.8595, 0.8612, 0.5226], ["Si", 0.0223, 0.8405, 0.8077], ["N", 0.5426, 0.1965, 0.6364], ["O", 0.7082, 0.0251, 0.9364], ["N", 0.5278, 0.0218, 0.8828], ["Hf", 0.7473, 0.7492, 0.7934], ["O", 0.2533, 0.5455, 0.8426], ["Si", 0.6626, 0.1263, 0.6222], ["O", 0.0367, 0.306, 0.8932], ["O", 0.0927, 0.5393, 0.9053], ["N", 0.7918, 0.9563, 0.6961], ["Hf", 0.8978, 0.8264, 0.7128], ["O", 0.9268, 0.899, 0.4813], ["O", 0.5547, 0.5618, 0.716], ["Si", 0.0533, 0.6011, 0.7283], ["Si", 0.9708, 0.4173, 0.7846], ["N", 0.188, 0.0263, 0.548], ["O", 0.6462, 0.9934, 0.6308], ["O", 0.0645, 0.608, 0.6034], ["Hf", 0.7379, 0.2705, 0.7629], ["O", 0.6388, 0.5016, 0.8695], ["Si", 0.9103, 0.826, 0.9293], ["Hf", 0.4691, 0.8202, 0.8183], ["Hf", 0.8677, 0.1287, 0.5752], ["O", 0.3956, 0.1786, 0.5134], ["N", 0.0623, 0.7215, 0.8322], ["O", 0.1768, 0.2629, 0.5123], ["O", 0.0349, 0.5913, 0.6782], ["O", 0.1924, 0.7393, 0.6623], ["O", 0.2228, 0.7455, 0.5153], ["O", 0.0169, 0.9627, 0.7072], ["O", 0.185, 0.5894, 0.7399], ["N", 0.4987, 0.2558, 0.872], ["O", 0.5854, 0.7704, 0.6882], ["Hf", 0.2274, 0.7579, 0.7423], ["O", 0.4224, 0.6722, 0.8551], ["Hf", 0.2007, 0.0241, 0.829], ["O", 0.3265, 0.1312, 0.8269], ["O", 0.2343, 0.9923, 0.6424], ["O", 0.695, 0.4903, 0.948], ["O", 0.5813, 0.088, 0.7146], ["O", 0.8959, 0.373, 0.4776], ["O", 0.8948, 0.3368, 0.9734], ["Hf", 0.787, 0.3651, 0.6503], ["N", 0.3213, 0.1185, 0.7021], ["O", 0.8509, 0.9734, 0.5512], ["O", 0.4774, 0.4951, 0.5091], ["Hf", 0.236, 0.7269, 0.8479], ["N", 0.7253, 0.3046, 0.8884], ["O", 0.5768, 0.061, 0.4725], ["O", 0.1325, 0.1091, 0.7816], ["N", 0.1169, 0.6444, 0.9816], ["N", 0.519, 0.8228, 0.9308], ["O", 0.3255, 0.7481, 0.7904], ["O", 0.3758, 0.897, 0.4739], ["O", 0.7208, 0.8327, 0.5084], ["O", 0.5999, 0.6039, 0.4654], ["O", 0.2544, 0.9139, 0.7147], ["Hf", 0.0752, 0.672, 0.5437], ["O", 0.8965, 0.8447, 0.7846], ["O", 0.4341, 0.9173, 0.6661], ["Si", 0.1134, 0.659, 0.9315], ["Hf", 0.5526, 0.132, 0.5251], ["Si", 0.1297, 0.125, 0.5191], ["Hf", 0.3704, 0.3453, 0.5263], ["Hf", 0.891, 0.3032, 0.8639], ["O", 0.3613, 0.3804, 0.4644], ["O", 0.3755, 0.5993, 0.6252], ["Hf", 0.4053, 0.3231, 0.9225], ["N", 0.5138, 0.7274, 0.5297], ["O", 0.9564, 0.9497, 0.9149], ["N", 0.7939, 0.1868, 0.6357], ["N", 0.1219, 0.0874, 0.8816], ["O", 0.3638, 0.3754, 0.982], ["Si", 0.3246, 0.9897, 0.6801], ["O", 0.4865, 0.9693, 0.7932], ["O", 0.2467, 0.275, 0.9049], ["Hf", 0.9554, 0.598, 0.8581], ["O", 0.7781, 0.7225, 0.7352], ["N", 0.0591, 0.1752, 0.6902], ["N", 0.5298, 0.2344, 0.9566], ["O", 0.3396, 0.824, 0.593], ["Hf", 0.3872, 0.9369, 0.9125], ["O", 0.8428, 0.3072, 0.5579], ["N", 0.0296, 0.4528, 0.8299], ["O", 0.8241, 0.6326, 0.823], ["O", 0.5337, 0.9405, 0.5452], ["O", 0.6391, 0.8241, 0.8391], ["Hf", 0.4691, 0.1965, 0.6954], ["O", 0.6951, 0.3786, 0.7026], ["O", 0.9893, 0.7163, 0.9142], ["Hf", 0.1497, 0.0657, 0.726], ["O", 0.9478, 0.3724, 0.6779], ["Hf", 0.4877, 0.1073, 0.8295], ["O", 0.0427, 0.7389, 0.7354], ["Hf", 0.3714, 0.8361, 0.5351], ["Hf", 0.7937, 0.6413, 0.5794], ["Si", 0.0678, 0.7179, 0.6392], ["O", 0.7909, 0.8012, 0.9084], ["Hf", 0.1518, 0.412, 0.8734], ["O", 0.6412, 0.4154, 0.7739], ["Hf", 0.5905, 0.3673, 0.8373], ["N", 0.3156, 0.8898, 0.8568], ["N", 0.909, 0.7336, 0.5423], ["Si", 0.6149, 0.8256, 0.5447], ["N", 0.5186, 0.3094, 0.5593], ["O", 0.0441, 0.3622, 0.5888], ["Hf", 0.1243, 0.9695, 0.5999], ["N", 0.6888, 0.5503, 0.5413], ["O", 0.9762, 0.0517, 0.6164], ["O", 0.3875, 0.7133, 0.7117], ["O", 0.9507, 0.776, 0.6548]]}, "structure_after_r2scan": {"lattice_angstrom": [[11.771, 0.0, 0.0], [0.0, 11.771, 0.0], [0.0, 0.0, 32.592]], "sites_fractional": [["Al", 0.0073, 0.9944, 0.4507], ["In", 0.2467, 0.2604, 0.4451], ["Al", 0.9778, 0.4882, 0.4605], ["In", 0.2643, 0.7724, 0.449], ["Al", 0.4791, 0.9852, 0.4482], ["In", 0.7675, 0.2681, 0.4492], ["Al", 0.4837, 0.4846, 0.4532], ["In", 0.7166, 0.7358, 0.4455], ["As", 0.0981, 0.3816, 0.4073], ["As", 0.379, 0.125, 0.405], ["As", 0.1124, 0.8699, 0.4044], ["As", 0.3814, 0.6231, 0.4081], ["As", 0.6108, 0.3719, 0.4067], ["As", 0.8849, 0.1206, 0.408], ["As", 0.6005, 0.8721, 0.4019], ["As", 0.8844, 0.6261, 0.412], ["Al", 0.997, 0.2479, 0.3615], ["In", 0.2477, 0.9989, 0.36], ["Al", 0.9966, 0.7446, 0.3613], ["In", 0.2449, 0.4979, 0.3623], ["Al", 0.4994, 0.2476, 0.361], ["In", 0.7476, 0.9993, 0.3617], ["Al", 0.4927, 0.7422, 0.3594], ["In", 0.7485, 0.4992, 0.3626], ["As", 0.1142, 0.125, 0.316], ["As", 0.3858, 0.375, 0.316], ["As", 0.1142, 0.625, 0.316], ["As", 0.3858, 0.875, 0.316], ["As", 0.6142, 0.125, 0.316], ["As", 0.8858, 0.375, 0.316], ["As", 0.6142, 0.625, 0.316], ["As", 0.8858, 0.875, 0.316], ["Al", 0.0, 0.0, 0.2709], ["In", 0.25, 0.25, 0.2709], ["Al", 0.0, 0.5, 0.2709], ["In", 0.25, 0.75, 0.2709], ["Al", 0.5, 0.0, 0.2709], ["In", 0.75, 0.25, 0.2709], ["Al", 0.5, 0.5, 0.2709], ["In", 0.75, 0.75, 0.2709], ["As", 0.1142, 0.375, 0.2257], ["As", 0.3858, 0.125, 0.2257], ["As", 0.1142, 0.875, 0.2257], ["As", 0.3858, 0.625, 0.2257], ["As", 0.6142, 0.375, 0.2257], ["As", 0.8858, 0.125, 0.2257], ["As", 0.6142, 0.875, 0.2257], ["As", 0.8858, 0.625, 0.2257], ["Al", 0.0, 0.25, 0.1806], ["In", 0.25, 0.0, 0.1806], ["Al", 0.0, 0.75, 0.1806], ["In", 0.25, 0.5, 0.1806], ["Al", 0.5, 0.25, 0.1806], ["In", 0.75, 0.0, 0.1806], ["Al", 0.5, 0.75, 0.1806], ["In", 0.75, 0.5, 0.1806], ["As", 0.1142, 0.125, 0.1354], ["As", 0.3858, 0.375, 0.1354], ["As", 0.1142, 0.625, 0.1354], ["As", 0.3858, 0.875, 0.1354], ["As", 0.6142, 0.125, 0.1354], ["As", 0.8858, 0.375, 0.1354], ["As", 0.6142, 0.625, 0.1354], ["As", 0.8858, 0.875, 0.1354], ["Al", 0.0018, 0.999, 0.0908], ["In", 0.2497, 0.2503, 0.0912], ["Al", 0.0024, 0.4964, 0.0911], ["In", 0.2586, 0.7475, 0.0881], ["Al", 0.5042, 0.9988, 0.0896], ["In", 0.7547, 0.2432, 0.0892], ["Al", 0.5039, 0.5057, 0.0888], ["In", 0.7476, 0.7477, 0.0883], ["As", 0.1159, 0.3728, 0.0456], ["As", 0.3927, 0.1324, 0.0479], ["As", 0.1204, 0.8815, 0.047], ["As", 0.4066, 0.6404, 0.039], ["As", 0.625, 0.3819, 0.048], ["As", 0.9014, 0.1241, 0.0422], ["As", 0.6148, 0.8764, 0.0397], ["As", 0.8851, 0.6141, 0.0473], ["Al", 0.0127, 0.2552, 0.9933], ["In", 0.2584, 0.0105, 0.0035], ["Al", 0.0178, 0.7322, 0.009], ["In", 0.2483, 0.5148, 0.0081], ["Al", 0.4834, 0.2847, 0.0066], ["In", 0.7721, 0.9898, 0.9994], ["Al", 0.478, 0.801, 0.9854], ["In", 0.7947, 0.4532, 0.0011], ["O", 0.8758, 0.482, 0.8905], ["O", 0.6874, 0.1295, 0.5728], ["O", 0.101, 0.8194, 0.5908], ["Si", 0.5859, 0.5944, 0.5159], ["O", 0.669, 0.2583, 0.503], ["O", 0.2264, 0.7231, 0.9127], ["O", 0.5695, 0.7359, 0.7702], ["Hf", 0.0105, 0.3509, 0.5325], ["O", 0.2181, 0.4537, 0.6456], ["Si", 0.7441, 0.4552, 0.9048], ["O", 0.8555, 0.5044, 0.6197], ["O", 0.3119, 0.4389, 0.5718], ["O", 0.1169, 0.1762, 0.9661], ["Si", 0.0038, 0.0349, 0.8792], ["Si", 0.4112, 0.5378, 0.8579], ["Hf", 0.6571, 0.8886, 0.9013], ["O", 0.6413, 0.2016, 0.8042], ["O", 0.358, 0.8848, 0.976], ["Hf", 0.9188, 0.068, 0.6786], ["O", 0.6975, 0.7684, 0.5844], ["O", 0.048, 0.3375, 0.7517], ["Hf", 0.64, 0.174, 0.9153], ["O", 0.1502, 0.8892, 0.7809], ["Hf", 0.6334, 0.9324, 0.6877], ["Si", 0.5325, 0.691, 0.7242], ["O", 0.9687, 0.5331, 0.7643], ["O", 0.4173, 0.4801, 0.9035], ["Si", 0.1927, 0.16, 0.9242], ["Si", 0.5977, 0.43, 0.7305], ["O", 0.0003, 0.1677, 0.5352], ["N", 0.048, 0.5218, 0.5103], ["O", 0.9233, 0.8213, 0.9794], ["N", 0.8653, 0.3296, 0.8024], ["O", 0.472, 0.4583, 0.8246], ["Hf", 0.0547, 0.4676, 0.6375], ["O", 0.656, 0.3838, 0.6145], ["O", 0.1094, 0.087, 0.4708], ["Si", 0.999, 0.2677, 0.7133], ["Si", 0.5302, 0.3146, 0.6132], ["Hf", 0.692, 0.3699, 0.5495], ["O", 0.2995, 0.0776, 0.9404], ["O", 0.9078, 0.1289, 0.8699], ["Hf", 0.3611, 0.7489, 0.6478], ["Si", 0.3336, 0.4702, 0.6199], ["O", 0.4998, 0.336, 0.726], ["O", 0.0317, 0.9544, 0.839], ["O", 0.8711, 0.2059, 0.7233], ["O", 0.4297, 0.3802, 0.6371], ["Si", 0.866, 0.8605, 0.5228], ["Si", 0.0378, 0.8433, 0.8076], ["N", 0.5491, 0.1924, 0.6391], ["O", 0.7214, 0.0227, 0.9387], ["N", 0.5409, 0.0234, 0.8859], ["Hf", 0.7622, 0.7538, 0.795], ["O", 0.272, 0.54, 0.8495], ["Si", 0.6674, 0.1211, 0.6237], ["O", 0.0481, 0.3067, 0.9005], ["O", 0.1059, 0.5381, 0.9066], ["N", 0.8021, 0.9472, 0.698], ["Hf", 0.9092, 0.8144, 0.7113], ["O", 0.9321, 0.8999, 0.4816], ["O", 0.5637, 0.5565, 0.7192], ["Si", 0.0613, 0.5924, 0.7334], ["Si", 0.981, 0.4099, 0.7874], ["N", 0.1967, 0.0395, 0.5481], ["O", 0.6542, 0.9877, 0.632], ["O", 0.0692, 0.6169, 0.6013], ["Hf", 0.7511, 0.2667, 0.7646], ["O", 0.6576, 0.5049, 0.8703], ["Si", 0.922, 0.8242, 0.9297], ["Hf", 0.4811, 0.8208, 0.8185], ["Hf", 0.8711, 0.126, 0.5764], ["O", 0.4024, 0.1812, 0.5126], ["N", 0.0826, 0.7244, 0.8321], ["O", 0.1755, 0.2673, 0.5115], ["O", 0.0288, 0.5617, 0.6871], ["O", 0.1946, 0.7318, 0.6575], ["O", 0.2317, 0.7411, 0.5147], ["O", 0.0237, 0.9506, 0.7073], ["O", 0.1945, 0.5836, 0.7444], ["N", 0.5199, 0.2563, 0.8748], ["O", 0.5977, 0.7633, 0.6895], ["Hf", 0.2374, 0.7509, 0.7443], ["O", 0.438, 0.6731, 0.8566], ["Hf", 0.218, 0.026, 0.8317], ["O", 0.3405, 0.1349, 0.835], ["O", 0.2505, 0.9951, 0.6402], ["O", 0.7124, 0.5002, 0.9492], ["O", 0.5904, 0.0793, 0.716], ["O", 0.8943, 0.3733, 0.4792], ["O", 0.8998, 0.3327, 0.9771], ["Hf", 0.7963, 0.3583, 0.6505], ["N", 0.331, 0.1055, 0.7057], ["O", 0.8576, 0.9701, 0.5527], ["O", 0.4968, 0.4865, 0.5103], ["Hf", 0.2534, 0.7236, 0.8521], ["N", 0.7433, 0.3093, 0.8924], ["O", 0.5834, 0.0572, 0.4743], ["O", 0.1565, 0.1119, 0.7839], ["N", 0.1213, 0.6395, 0.9837], ["N", 0.53, 0.8254, 0.9331], ["O", 0.333, 0.7501, 0.7927], ["O", 0.3837, 0.8948, 0.475], ["O", 0.7277, 0.8314, 0.509], ["O", 0.6102, 0.6009, 0.4659], ["O", 0.261, 0.8982, 0.7106], ["Hf", 0.0814, 0.6692, 0.5399], ["O", 0.9097, 0.8473, 0.7865], ["O", 0.444, 0.91, 0.6663], ["Si", 0.1225, 0.6563, 0.9336], ["Hf", 0.5576, 0.1309, 0.5261], ["Si", 0.1308, 0.1298, 0.5179], ["Hf", 0.3805, 0.3464, 0.5269], ["Hf", 0.9071, 0.3031, 0.8675], ["O", 0.3664, 0.3869, 0.4657], ["O", 0.3875, 0.5959, 0.6265], ["Hf", 0.4235, 0.324, 0.9242], ["N", 0.5263, 0.7199, 0.531], ["O", 0.9723, 0.9469, 0.9162], ["N", 0.7983, 0.1795, 0.6377], ["N", 0.1363, 0.0885, 0.8842], ["O", 0.3748, 0.371, 0.984], ["Si", 0.3339, 0.9834, 0.6795], ["O", 0.4914, 0.973, 0.7959], ["O", 0.2612, 0.278, 0.9081], ["Hf", 0.973, 0.5986, 0.8576], ["O", 0.7928, 0.7153, 0.7378], ["N", 0.0707, 0.1605, 0.6951], ["N", 0.5464, 0.2345, 0.9591], ["O", 0.3486, 0.8161, 0.5924], ["Hf", 0.3997, 0.9407, 0.9147], ["O", 0.8465, 0.3047, 0.5614], ["N", 0.0426, 0.4398, 0.8331], ["O", 0.8377, 0.6435, 0.8277], ["O", 0.5407, 0.9332, 0.5468], ["O", 0.6504, 0.828, 0.8396], ["Hf", 0.4775, 0.1881, 0.6983], ["O", 0.709, 0.3763, 0.7037], ["O", 0.0004, 0.7142, 0.9145], ["Hf", 0.1599, 0.0486, 0.7299], ["O", 0.9598, 0.3521, 0.6742], ["Hf", 0.5025, 0.1101, 0.8328], ["O", 0.0527, 0.7322, 0.7366], ["Hf", 0.3844, 0.8263, 0.535], ["Hf", 0.8068, 0.6401, 0.5805], ["Si", 0.0782, 0.7358, 0.6305], ["O", 0.802, 0.802, 0.9094], ["Hf", 0.1623, 0.4071, 0.8762], ["O", 0.6565, 0.413, 0.7754], ["Hf", 0.6098, 0.3695, 0.8391], ["N", 0.3282, 0.888, 0.8593], ["N", 0.9164, 0.7327, 0.5418], ["Si", 0.6247, 0.821, 0.5457], ["N", 0.5245, 0.3046, 0.5617], ["O", 0.0514, 0.3677, 0.5884], ["Hf", 0.1348, 0.9848, 0.5991], ["N", 0.7028, 0.5478, 0.5428], ["O", 0.9844, 0.0564, 0.6176], ["O", 0.3958, 0.7072, 0.7125], ["O", 0.9595, 0.7641, 0.6524]]}, "definitions": "The barrier for holes is the channel's valence edge less the insulator's, and that for electrons is the insulator's conduction edge less the channel's. By our own rule, the glass's valence edge passes over one filled level for every 20 anions, which in oxides usually puts it 0.2 to 0.7 eV under the highest, and with nitrogen can put it further. Its conduction edge passes over up to as many empty levels that are spread over fewer than ten atoms.", "run_times": ["r²SCAN and HSE06 on the channel's crystal in our DFT code (8 atoms): 322 s on 16 vCPUs (Intel Xeon).", "melt, quench and vibrations of the glass with PET-MAD, 6 runs (107 atoms): 1,753 to 2,466 s each on 4 vCPUs (AMD EPYC).", "r²SCAN relaxation of the glass in our DFT code, 6 runs (107 atoms): 233 to 1,098 s each on 16 vCPUs (Intel Xeon).", "levels of the glass in our DFT code, once with HSE06 and twice with dielectric-dependent PBE0, 6 runs (107 atoms): 593 to 858 s each on 16 vCPUs (Intel Xeon).", "melt and quench of the insulator on the channel with PET-MAD, 10 runs (248 atoms): 673 to 1,299 s each on 16 vCPUs (AMD EPYC, Intel Xeon).", "r²SCAN relaxation of the stack in our DFT code, 10 runs (248 atoms): 356 to 1,072 s each on 16 vCPUs (AMD EPYC, Intel Xeon)."]}